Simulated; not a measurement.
{"formula": "Mg3As2", "space_group": "Ia-3", "property": "elastic stiffness", "method": {"name": "r²SCAN, from the stresses under strains of about 1% with the atoms relaxed, at 0 K", "program": "dft", "known_error": "In our tests of r²SCAN on semiconductors and insulators without moments, the bulk modulus was typically 6% from the measured one (167 crystals), and the shear modulus 4%, mostly too high (57)."}, "notes": ["The constants are the independent ones, in Voigt's notation.", "The first three moduli are a polycrystal's, as Hill's means of Reuss's and Voigt's bounds, and they give the sound speeds and the Debye temperature. The hydrostatic bulk modulus is a single crystal's, in the limit of zero pressure. The minimum conductivity is Cahill's estimate of what vibrations alone would carry in the same solid fully disordered, at high temperature, and isn't the crystal's.", "An elastically stable crystal can still have unstable vibrations.", "The remaining notes are on the crystal's structure and ground state.", "The gap in r²SCAN is typically 20 to 30% too narrow, by our tests."], "values": {"bulk_modulus_GPa": 54.5, "shear_modulus_GPa": 30.8, "young_modulus_GPa": 77.8, "poisson_ratio": 0.26, "elastically_stable": true, "elastic_constants_GPa": {"C11": 85.3, "C12": 39.1, "C44": 37.4}, "density_g_per_cm3": 3.13, "hydrostatic_bulk_modulus_GPa": 54.5, "bulk_modulus_bounds_GPa": [54.5, 54.5], "shear_modulus_bounds_GPa": [30.0, 31.7], "universal_anisotropy_index": 0.28, "bulk_over_shear_modulus": 1.77, "young_moduli_along_x_y_z_GPa": [60.7, 60.7, 60.7], "linear_compressibilities_along_x_y_z_per_TPa": [6.12, 6.12, 6.12], "longitudinal_sound_speed_km_per_s": 5.52, "transverse_sound_speed_km_per_s": 3.14, "mean_sound_speed_km_per_s": 3.49, "debye_temperature_K": 362, "minimum_lattice_thermal_conductivity_W_per_m_K": 0.8}, "measured": ["Measured: density 3.148 g/cm³ (Mn2O3 type).", "Measured: density 3.148 g/cm³ (cubic, 298 K)."], "structure": {"cell": {"a": 12.362}, "sites": [["Mg", "48e", 0.105, 0.1357, 0.6295], ["As", "8a", 0, 0, 0], ["As", "24d", 0.2722, 0, 0.25]], "relaxed_in": "r²SCAN", "starting_structure": "a calculated one from the Materials Project"}, "ground_state": {"method": "r²SCAN", "program": "dft", "energy_above_hull_meV_per_atom": 0, "magnetic_order": "none"}, "run_times": {"this_property": ["r²SCAN relaxation in a fixed cell for the elastic constants, 3 runs (40 atoms, 3×3×3 k-mesh): from 15 s (1 step) to 45 s (4 steps) on 16 vCPUs (AMD EPYC), summing to 96 s."]}}